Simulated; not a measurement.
{"formula": "ScZn2", "space_group": "P-62m", "property": "electric field gradients and quadrupole couplings", "method": {"name": "r²SCAN", "program": "dft", "known_error": "In our tests on 74 crystals, 83 quadrupole couplings of various elements lay typically 10% from the measured ones, and within 25% four times in five, though small ones can be far off."}, "notes": ["The gradients are for atoms at rest. Vzz is the tensor's principal value of largest size. A coupling is the size of eQVzz/h, for the isotope's tabulated quadrupole moment Q (Stone, IAEA, INDC(NDS)-0833, 2021). A site's number counts its element's sites in the structure's order."], "caution": "Some of these results are doubtful; see the notes after them.", "values": {"sites": {"Sc": {"Vzz_1e21_V_per_m2": 1.45, "asymmetry": 0.84, "Vzz_axis": "at right angles to c (towards a neighbouring Zn)", "isotope": "45Sc", "quadrupole_coupling_size_MHz": 7.74, "highest_NQR_line_MHz": 1.53}, "Zn1": {"Vzz_1e21_V_per_m2": 2.79, "asymmetry": 0.0, "isotope": "67Zn", "quadrupole_coupling_size_MHz": 8.23, "highest_NQR_line_MHz": 2.47}, "Zn2": {"Vzz_1e21_V_per_m2": 2.31, "asymmetry": 0.0, "isotope": "67Zn", "quadrupole_coupling_size_MHz": 6.82, "highest_NQR_line_MHz": 2.05}, "Zn3": {"Vzz_1e21_V_per_m2": -2.84, "asymmetry": 0.33, "isotope": "67Zn", "quadrupole_coupling_size_MHz": 8.37, "highest_NQR_line_MHz": 2.46}}}, "structure": {"cell": {"a": 7.023, "c": 3.577}, "sites": [["Sc", "3f", 0.4068, 0, 0], ["Zn", "1a", 0, 0, 0], ["Zn", "2d", "1/3", "2/3", 0.5], ["Zn", "3g", 0.7377, 0, 0.5]], "relaxed_in": "r²SCAN", "starting_structure": "a calculated one from the Alexandria database"}, "ground_state": {"method": "r²SCAN", "program": "dft", "energy_above_hull_meV_per_atom": 19, "magnetic_order": "none"}, "notes_on_the_results": {"notes": ["At Zn1, Zn2 and Zn3, a coarser mesh of k-points may change the gradient by up to a quarter, or by 0.04 × 10²¹ V/m² where it is small.", "Where the asymmetry is near 1, Vzz's sign and axis say little.", "The remaining notes are on the crystal's structure and ground state.", "The crystal lies 19 meV per atom above another structure of this formula, one built by analogy with a form of LuZn₂, in space group P6/mmm."]}, "run_times": {"this_property": ["r²SCAN single point with electric field gradients (9 atoms, 3,312 k-points): 28 s on 16 vCPUs (Intel Xeon).", "r²SCAN single point with electric field gradients (9 atoms, 1,458 k-points): 24 s on 4 vCPUs (AMD EPYC).", "Together these used 9.1 vCPU-minutes."]}}